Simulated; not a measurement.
{"formula": "NbNi3", "space_group": "I4/mmm", "property": "surface energy and work function", "of": {"face": "(1 0 1)", "termination": "half a plane of Ni, with Ni at 0.81 Å and Nb at 1.62 Å beneath it as cut"}, "method": {"name": "r²SCAN on a slab", "program": "dft", "known_error": "In our r²SCAN tests, work functions were 0.2 eV too low on average and up to 0.7 (37 faces of 16 crystals), and five elements' mean surface energies within 21% of measurement; compounds' are untested."}, "notes": ["The slab has no spin, so any moment that Ni would take up at the face is left out.", "The surface stress is rough: in our test on one face of a metal, it went from 0.8 to 1.9 N/m with the mesh and the thickness.", "The cut leaves half of one plane on each side, and a face that ends in a whole plane can have very different values.", "The cut breaks 40.4 Ni–Ni (2.55 to 2.59 Å) and 26.9 Nb–Ni (2.55 to 2.59 Å) bonds per nm², for the two new faces together.", "The slab is bare and stoichiometric. A learned potential (PET-OMat) chose its cut and starting positions, from which r²SCAN relaxed it. A reconstruction may have been missed, and no other thickness was tried.", "The remaining notes are on the crystal's structure and ground state.", "A real form can lie above another if it is made at high pressure or temperature. DFT can also misrank two forms, as r²SCAN puts rutile above anatase, and hcp Co above bcc."], "values": {"surface_energy_J_per_m2": 2.93, "work_function_eV": 4.63, "tensile_surface_stress_averaged_over_directions_N_per_m": 2.1, "outer_atoms_move_out_from_slab_middle_A": {"Ni": -0.16}}, "structure": {"cell": {"a": 3.606, "c": 7.416}, "sites": [["Nb", "2a", 0, 0, 0], ["Ni", "2b", 0, 0, 0.5], ["Ni", "4d", 0, 0.5, 0.25]], "relaxed_in": "r²SCAN", "starting_structure": "a calculated one from the Materials Project", "slab": {"atoms": 40, "thickness_A": 16.2, "surface_cell": {"a": 3.61, "b": 8.25, "gamma": 90.0}}}, "ground_state": {"method": "r²SCAN", "program": "dft", "energy_above_hull_meV_per_atom": 7, "magnetic_order": "none"}, "notes_on_the_results": {"notes": ["Another cut of this face gives 2.97 J/m², as the mean of its two sides.", "The remaining notes are on the crystal's structure and ground state.", "The crystal lies 7 meV per atom above another structure of this formula, a measured one (COD 1522733) in space group Pmmn."]}, "run_times": {"this_property": ["The learned potential PET-OMat, first guess at the structure, which DFT may not use (4 atoms): 8 s on 4 vCPUs (Intel Xeon).", "The learned potential PET-OMat, screening and relaxations of candidate slabs, 3 runs (at most 112 atoms): from 22 s (1 face) to 99 s (13 faces) on 16 vCPUs, summing to 2.5 min.", "r²SCAN relaxation in a fixed cell, 4 runs (cell with vacuum): from 1.7 min (28 atoms, 64 k-points, 4 steps) to 5.2 min (40 atoms, 50 k-points, 4 steps) on 16 vCPUs, summing to 12 min.", "r²SCAN single point, 3 runs (cell with vacuum): from 67 s (20 atoms, 225 k-points) to 2.0 min (40 atoms, 105 k-points) on 16 vCPUs, summing to 5.0 min.", "r²SCAN single point, 5 runs: from 63 s (4 atoms, 4,050 k-points) to 2.7 min (16 atoms, 225 k-points, cell with vacuum) on 4 vCPUs (Intel Xeon), summing to 8.9 min.", "Together these used 5.7 vCPU-hours.", "These runs were for 4 cuts of its faces together."]}}